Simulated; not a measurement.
{"title": "Selective deposition: binding and first reactions of AlMe₂(OiPr) [isopropoxodimethylaluminium] on a disordered RuO₂ layer on Ru(0001), with 3.8 OH per nm² (a model of ruthenium's native oxide)", "notation": "A star marks what is bound to the surface. Me is methyl and OiPr is isopropoxo.", "series": [{"series": "Selective deposition: AlMe₂(OiPr) [isopropoxodimethylaluminium] on each surface", "what_changes": "the surface"}, {"series": "Selective deposition: each precursor on a disordered RuO₂ layer on Ru(0001), with 3.8 OH per nm² (a model of ruthenium's native oxide)", "what_changes": "the precursor"}], "method": {"slab": "The slab has 3 atomic layers of the metal, of which the lowest is held at the bulk's places, under 16 formula units of RuO₂ that a learned potential cooled from 1400 K. r²SCAN+rVV10 chose the places of three split water molecules, and then relaxed shaken forms and the potential's annealed ones, until 60 further shakes gained under 0.02 eV. For this record DFT relaxed all but the 25 held atoms of the slab's 132 (Ru₉₁H₆O₃₅), in a periodic cell of 13.49 by 13.49 Å at 120° (1.57 nm²) that is 32.5 Å high.", "dft": "Plane-wave PAW DFT, with a cutoff of 540 eV (around which the plane waves fade out), the single k-point (0.25, 0.25), Gaussian smearing of 0.2 eV and a dipole correction. Each gas is one molecule in a box, at the same cutoff. Structures were converged on r²SCAN+rVV10's own forces, to 0.03 eV/Å unless a doubt says otherwise, by our optimiser, in which a learned potential only chooses the next point. Each energy is then a single point with a search for lower electronic states, magnetic ones included. The values in optB88-vdW, rev-vdW-DF2 and RPBE are such single points on r²SCAN+rVV10's structures, and not those methods' own minima or saddles. RPBE has no dispersion term, so can put a state that dispersion binds, as it does a large adsorbed molecule, far too high.", "search_for_poses": "Poses of the whole molecule were proposed by the learned potential PET-MAD-S 1.6.0, the learned potential PET-OMat-S 1.0.0 and another learned potential, from 320 starts and by brief heating. DFT relaxed 7 of the lowest. The bound state is the lowest that stayed whole, of those and of the reactions' own starts, and a lower one may exist.", "search_for_reactions": "The sorts of reaction were chosen by rule, from the molecule's groups and the face's sites. Each was searched with the potential PET-MAD (PET-MAD-S 1.6, learned from r²SCAN without spin), with D3(BJ) added, from many docked starts at a few sites of each kind and from the lowest poses, by climbing from half-made bonds and by driving them. DFT followed the likeliest paths of the likeliest sorts, going by their tops and by how firmly their products are held. A product is its own path's, and a lower one may lie at another site. A saddle has a negative curvature in DFT, and was followed down on both sides. No barrier was searched for between the gas, the bound state and a path's own start. A lower path, or another reaction altogether, may exist.", "warnings": "The optimiser's points go through the program's interface for dynamics, which can warn of a trajectory's energy whenever the search jumps to an unrelated structure. A real change of electronic state at a given structure shows against its single point, and is then listed as a doubt.", "states": "All of these are r²SCAN+rVV10's, unless a key names another method. An atom's number is its place in the cell, and a bonded neighbour is any atom within about 1.3 times the sum of the covalent radii, which at a saddle can be a mere contact. Energies count from the surface before the step, with any arriving gas far away. An imaginary wavenumber is from DFT's curvature along a direction that the optimiser's model gave, so its size is a lower limit. Atoms' moments are Hirshfeld's. Where a molecule has no bound empty level, its LUMO is a state of its box. A d band's centre is taken from 10 eV below the Fermi level to 5 eV above. The dipole is the whole cell's, and is positive where its positive end is on top. Lists of vibrations hold the other atoms still, and so can give a smaller imaginary one. Positions are those of the molecule and the atoms that hold it, with the vacuum along +z."}, "known_errors": ["This method's transition states missed our check against measurements: r²SCAN+rVV10 put 18 of 19, mostly of small molecules on silicon and metals, lower against the gas than experiments do, and was off by 0.38 eV on average (76% of their mean size, or 3.7 decades in a rate at 250 °C), and rev-vdW-DF2 by 0.30 eV (59%). A second check judged r²SCAN+rVV10's mean errors by pass marks that we fixed beforehand. Its measurements are mostly of small molecules, and its desorptions mostly of weakly bound ones, near 200 K. The 55 free-energy barriers to desorption from metals were 22% off, mostly too high, which passes, but is no better than guessing one value for all (rev-vdW-DF2 was 30% off, mostly too low, and misses). Without Au and Ag r²SCAN+rVV10's error is 32%, which would miss. The 31 on bare oxides and graphite were 18% off, which passes (rev-vdW-DF2 was 29% off, and misses). The 20 prefactors of desorption were 1.5 decades off, mostly too high, which only just passes, but is no better than guessing one value for all. The 16 free-energy barriers to a first reaction on metals were 26% off, mostly too low, which misses (rev-vdW-DF2 was 26% off, mostly too low, and misses). The 14 free-energy barriers to a layer's decomposition on metals were 51% off, mostly too high, which misses, and is no better than guessing one value for all (rev-vdW-DF2 was 50% off, and misses). The worst was four times too high, in a perfect layer that left its fragments no free site, and 3 more layers gave no value. The 10 chances that a precursor reacts at a collision were 4.2 decades off, too high in 8, which misses, and is no better than guessing one value for all (rev-vdW-DF2 was 4.0 decades off, too high in 8, and misses). About half of those references are our estimates from the dose that saturates a face, whereas the calculation is for its best site. The 12 chances that H₂ or CH₄ reacts at a collision with a metal were 1.6 decades off, too high in 12, which passes (rev-vdW-DF2 was 1.0 decades off, too high in 10, and passes). The 43 full layers' densities were 27% off, which misses. On metals the outcome was right for 42 of 43 molecules that react on heating, and 18 of 27 that leave whole, which misses. Another 5 of its slowest cases hadn't ended. No rate was checked for a precursor of Mo, Ru or Hf, on a native oxide, or for any precursor on a layer.", "In r²SCAN+rVV10, 39 bound states moved by 0.02 eV on average (1% of the binding), and by 0.2 eV at most. The tops of 34 fastest reactions moved by 0.11 eV (11% of the barrier): four were lower by 0.1 to 0.5 eV, and three were higher, the worst by 0.8 and 1.2 eV. Once a slower reaction's top fell by 0.5 eV, which made it the fastest. Both searches share their potentials and their rules for sites, so they can miss the same path.", "Outside the rates, energies are electronic ones, extrapolated to no smearing, with no zero-point, thermal or entropy terms and no spin–orbit coupling. They hold for this slab and coverage, and the slab's size wasn't varied for this case.", "The face is one ideal slab, without steps, defects or impurities other than any that its description names, and it carries one such molecule in each cell.", "These are calculated steps on ideal slabs, and no forecast of whether or where a film grows, even where the methods agree. A rule that we built on such steps called 22 of 50 published cases of selective deposition rightly (44%), where always saying “no selectivity” gets 25."], "doubts": ["Some of these results are doubtful; see the notes after them."], "binding": {"reference": "The binding counts from another form of the surface, 0.18 eV below the prepared one in r²SCAN+rVV10, which was met in this search, so that the surface's own rearrangement isn't taken for binding. “The surface alone” below is that form, whose levels and dipole can differ from the prepared one's.", "value": {"quantity": "adsorption energy, which is negative where it binds. With its sign turned it's the barrier to desorption, if none lies in the way of adsorption", "eV": {"r²SCAN+rVV10": -2.98, "optB88-vdW": -2.9, "rev-vdW-DF2": -2.7, "RPBE": -0.68}, "agreement": "The slab's 3 methods with dispersion agree on the sign, and span 0.28 eV, or 9% of r²SCAN+rVV10's value. RPBE, without dispersion, has the same sign as r²SCAN+rVV10."}, "relaxed_poses_above_the_lowest_in_r²SCAN+rVV10_eV": "0.00 (it reacted), 0.01 (it reacted), 0.16 (it reacted), 0.50, 0.50, 1.24, 1.33. These are the relaxations' own energies, before any search for a lower magnetic state.", "held_by": "1 bond between its Al and the face's O, 1 bond between its C and the face's Ru and 1 hydrogen bond between its O and the face's H", "shortest_distances_Å": {"its Al to the face's O": 1.76, "its C to the face's Ru": 2.1, "its O to the face's H": 1.92}, "its_most_stretched_bond": "Al–C, by 23%", "states": {"the surface alone": {"bonded_neighbours_Å": {"Ru76": "O122 1.89, O101 1.97, O104 2.00, O95 2.09, Ru65 2.64", "O123": "Ru106 1.83, Ru100 1.96"}, "bader_charges_e": {"Ru76": 1.16, "O123": -0.8}, "moments_muB": {"cell": 0.22, "Ru76": -0.67, "O123": 0.32}, "work_function_eV": 5.56, "d_band_centres_from_the_fermi_level_eV": {"Ru76": -1.55}, "cell's_moment_by_method_muB": {"r²SCAN+rVV10": 0.2, "rev-vdW-DF2": 0.2, "optB88-vdW": 0.1, "RPBE": 0.1}, "dipole_e_Å": -0.25}, "the free molecule": {"bonded_neighbours_Å": {"Al133": "O145 1.70, C134 1.94, C138 1.95", "C134": "H136 1.09, H137 1.09, H135 1.09, Al133 1.94"}, "bader_charges_e": {"Al133": 2.4, "C134": -0.76}, "homo_lumo_gap_eV": {"r²SCAN+rVV10": 5.97}}, "the bound molecule": {"bonded_neighbours_Å": {"Ru76": "O122 1.92, O101 1.96, O104 2.02, O95 2.14, C134 2.10, Ru65 2.69", "O123": "Al133 1.76, Ru100 2.03, Ru106 2.03", "Al133": "O145 1.74, O123 1.76, C138 1.94, C134 2.38", "C134": "H137 1.09, H135 1.10, H136 1.10, Ru76 2.10, Al133 2.38"}, "bader_charges_e": {"Ru76": 1.26, "O123": -1.29, "Al133": 2.49, "C134": -0.33, "sum over the atoms from the gas": 0.7}, "moments_muB": {"cell": -3.33, "Ru76": -0.63, "O123": 0.0, "Al133": 0.0, "C134": 0.0}, "work_function_eV": 5.19, "dipole_e_Å": 0.07}}, "vibrations": {"method": "r²SCAN+rVV10, harmonic, with imaginary wavenumbers written as negative", "moving_atoms": "C5H14AlO3", "zero_point_energy_less_the_reactants_eV": 0.11, "wavenumbers_per_cm": [3354, 3127, 3112, 3108, 3103, 3094, 3093, 3093, 3080, 3025, 3017, 3006, 2949, 2939, 1494, 1488, 1467, 1467, 1450, 1447, 1438, 1425, 1399, 1387, 1374, 1338, 1215, 1190, 1146, 1121, 1054, 961, 938, 933, 921, 877, 859, 776, 750, 729, 703, 677, 651, 608, 567, 511, 479, 464, 424, 419, 402, 365, 357, 317, 307, 278, 248, 244, 228, 221, 167, 142, 137, 113, 108, 90, 82, 54, 43]}, "positions_Å": "Ru65 -12.23 10.04 10.16; Ru76 -11.81 9.41 12.73; O95 -10.87 10.78 11.39; Ru100 -7.69 6.01 13.44; O101 -12.22 7.84 13.85; O104 -10.53 7.99 12.07; Ru106 -10.81 6.46 13.26; O122 -12.86 10.59 13.82; O123 -9.19 7.02 14.36; Al133 -9.04 8.39 15.45; C134 -10.41 9.90 14.22; H135 -10.86 9.47 15.12; H136 -9.50 9.49 13.77; H137 -10.28 10.98 14.36; C138 -9.92 8.10 17.15; H139 -10.85 7.55 17.01; H140 -10.17 9.03 17.67; H141 -9.29 7.51 17.83; C142 -7.03 10.38 17.45; C143 -6.65 9.35 16.40; C144 -5.26 9.60 15.87; O145 -7.62 9.40 15.32; H146 -6.34 10.34 18.29; H147 -8.04 10.21 17.83; H148 -6.99 11.39 17.03; H149 -6.68 8.35 16.84; H150 -5.00 8.86 15.11; H151 -5.19 10.59 15.42; H152 -4.53 9.53 16.68"}, "notes_on_the_binding": ["In optB88-vdW the atoms' moments differ much from r²SCAN+rVV10's in the surface alone and the bound molecule.", "In rev-vdW-DF2 the atoms' moments differ much from r²SCAN+rVV10's in the surface alone and the bound molecule.", "In RPBE the atoms' moments differ much from r²SCAN+rVV10's in the surface alone and the bound molecule."], "reactions": [{"sort": "scission of its Al–Me bond", "equation": "AlMe₂(OiPr) → AlMe(OiPr)* + Me*", "reacting_bonds": {"where_the_path's_search_began": "with the molecule's Al brought to an O atom bonded to three Ru, and its C to a Ru atom bonded to four O", "bonds_to_break": ["Al133–C134"], "pairs_that_the_search_drew_together": ["Al133–O78", "C134–Ru76"]}, "outcome": "One saddle was found on the path.", "doubts": ["Some of these results are doubtful; see the notes after them."], "reference": "Its energies count from another form of the surface, 0.18 eV below the prepared one in r²SCAN+rVV10.", "values": [{"quantity": "barrier, from the bound molecule to the highest saddle", "eV": {"r²SCAN+rVV10": 0.13, "optB88-vdW": 0.08, "rev-vdW-DF2": 0.1, "RPBE": 0.09}, "agreement": "The slab's 3 methods with dispersion span 0.05 eV, or 38% of r²SCAN+rVV10's value."}, {"quantity": "energy of the highest saddle, from the reactants apart", "eV": {"r²SCAN+rVV10": -2.86, "optB88-vdW": -2.82, "RPBE": -0.59}}, {"quantity": "reaction energy with all the products on the surface, from the reactants apart", "eV": {"r²SCAN+rVV10": -3.38, "optB88-vdW": -3.34, "rev-vdW-DF2": -3.11, "RPBE": -1.06}, "agreement": "The slab's 3 methods with dispersion agree on the sign, and span 0.27 eV, or 8% of r²SCAN+rVV10's value. RPBE, without dispersion, has the same sign as r²SCAN+rVV10."}], "notes": ["In optB88-vdW the atoms' moments differ much from r²SCAN+rVV10's in the surface before the step, the path's start, the saddle and the path's end.", "In rev-vdW-DF2 the atoms' moments differ much from r²SCAN+rVV10's in the surface before the step, the path's start, the saddle and the path's end.", "In RPBE the atoms' moments differ much from r²SCAN+rVV10's in the surface before the step, the path's start, the saddle and the path's end."], "states": [{"state": "the path's start", "is": "a minimum", "energy_eV": -2.99, "lengths_Å": {"Al133–C134": 2.39, "Al133–O78": 3.69, "C134–Ru76": 2.1}, "bonded_neighbours_Å": {"Ru76": "O122 1.92, O101 1.96, O104 2.02, O95 2.14, C134 2.10, Ru65 2.69", "O78": "Ru109 2.01, Ru94 2.02, Ru70 2.10", "Al133": "O145 1.74, O123 1.76, C138 1.94, C134 2.39", "C134": "H137 1.09, H135 1.10, H136 1.10, Ru76 2.10, Al133 2.39"}, "bader_charges_e": {"Ru76": 1.26, "O78": -0.91, "Al133": 2.49, "C134": -0.33, "sum over the atoms from the gas": 0.71}, "moments_muB": {"cell": -3.33, "Ru76": -0.62, "O78": 0.0, "Al133": 0.0, "C134": 0.0}, "work_function_eV": 5.19, "dipole_e_Å": 0.07, "other_bonds_since_the_reactants": "O123–Al133 formed"}, {"state": "the saddle", "is": "a saddle", "energy_eV": -2.86, "lengths_Å": {"Al133–C134": 2.96, "Al133–O78": 3.91, "C134–Ru76": 2.1}, "imaginary_wavenumber_per_cm": 91, "bonded_neighbours_Å": {"Ru76": "O122 1.92, O101 1.96, O104 2.01, O95 2.15, C134 2.10, Ru65 2.71", "O78": "Ru109 2.01, Ru94 2.02, Ru70 2.09", "Al133": "O145 1.73, O123 1.73, C138 1.93", "C134": "H136 1.09, H137 1.09, H135 1.09, Ru76 2.10"}, "bader_charges_e": {"Ru76": 1.26, "O78": -0.9, "Al133": 2.48, "C134": -0.19, "sum over the atoms from the gas": 0.81}, "moments_muB": {"cell": -3.38, "Ru76": -0.66, "O78": 0.0, "Al133": 0.0, "C134": 0.0}, "work_function_eV": 5.12, "dipole_e_Å": 0.13, "other_bonds_since_the_reactants": "O123–Al133 formed"}, {"state": "the path's end", "is": "a minimum", "energy_eV": -3.38, "lengths_Å": {"Al133–C134": 3.74, "Al133–O78": 4.08, "C134–Ru76": 2.1}, "bonded_neighbours_Å": {"Ru76": "O122 1.92, O101 1.96, O104 2.00, O95 2.14, C134 2.10, Ru65 2.70", "O78": "Ru109 2.01, Ru94 2.02, Ru70 2.09", "Al133": "O145 1.77, O123 1.83, O116 1.86, C138 1.95", "C134": "H136 1.08, H135 1.09, H137 1.09, Ru76 2.10"}, "bader_charges_e": {"Ru76": 1.26, "O78": -0.89, "Al133": 2.51, "C134": -0.14, "sum over the atoms from the gas": 0.93}, "moments_muB": {"cell": -2.92, "Ru76": -0.63, "O78": 0.0, "Al133": 0.0, "C134": 0.01}, "work_function_eV": 5.42, "dipole_e_Å": -0.13, "other_bonds_since_the_reactants": "O116–Al133 and O123–Al133 formed"}], "vibrations_at_its_top": {"method": "r²SCAN+rVV10, harmonic, with imaginary wavenumbers written as negative", "moving_atoms": "C5H14AlO3", "zero_point_energy_less_the_reactants_eV": 0.1, "wavenumbers_per_cm": [3421, 3159, 3131, 3119, 3114, 3101, 3100, 3096, 3082, 3024, 3018, 3012, 3009, 2922, 1497, 1485, 1469, 1464, 1445, 1443, 1436, 1422, 1409, 1393, 1375, 1340, 1214, 1193, 1148, 1121, 1117, 946, 931, 923, 872, 858, 818, 805, 755, 747, 700, 689, 645, 613, 566, 490, 484, 464, 431, 418, 392, 362, 315, 303, 288, 267, 253, 221, 185, 166, 140, 136, 120, 117, 91, 78, 65, 39, -81]}, "positions_Å": {"the saddle": "Ru65 1.25 10.04 10.16; Ru70 4.26 10.06 10.28; Ru76 1.69 9.41 12.76; O78 5.11 9.98 12.18; Ru94 6.55 11.40 12.35; O95 2.62 10.78 11.39; O101 1.28 7.84 13.86; O104 2.95 8.00 12.07; Ru109 6.83 8.94 12.25; O122 0.63 10.59 13.84; O123 4.31 7.01 14.34; Al133 4.92 8.06 15.58; C134 3.06 9.95 14.26; H135 2.66 9.53 15.19; H136 3.99 9.52 13.91; H137 3.14 11.03 14.33; C138 4.31 7.58 17.35; H139 3.21 7.55 17.37; H140 4.64 8.25 18.15; H141 4.65 6.57 17.59; C142 6.60 10.63 17.34; C143 6.99 9.50 16.40; C144 8.38 9.69 15.83; O145 6.00 9.40 15.34; H146 7.28 10.66 18.20; H147 5.58 10.49 17.72; H148 6.66 11.59 16.82; H149 6.98 8.55 16.97; H150 8.62 8.88 15.14; H151 8.44 10.64 15.30; H152 9.11 9.69 16.64", "the path's end": "Ru65 1.25 10.04 10.16; Ru70 4.26 10.05 10.27; Ru76 1.72 9.41 12.75; O78 5.10 9.97 12.18; Ru94 6.53 11.39 12.35; O95 2.62 10.79 11.38; O101 1.32 7.85 13.86; O104 2.97 8.01 12.08; Ru109 6.81 8.94 12.25; O116 7.02 6.91 14.55; O122 0.63 10.59 13.82; O123 4.38 7.00 14.35; Al133 5.63 7.67 15.51; C134 3.05 10.06 14.23; H135 2.56 9.89 15.19; H136 3.93 9.46 14.08; H137 3.24 11.12 14.05; C138 5.21 7.00 17.30; H139 4.12 6.90 17.39; H140 5.55 7.63 18.12; H141 5.63 6.00 17.45; C142 6.41 10.69 17.39; C143 7.02 9.68 16.43; C144 8.36 10.14 15.87; O145 6.07 9.38 15.38; H146 7.07 10.85 18.24; H147 5.45 10.32 17.76; H148 6.26 11.64 16.89; H149 7.22 8.76 17.00; H150 8.78 9.39 15.20; H151 8.25 11.08 15.32; H152 9.06 10.29 16.69"}, "notes_on_the_results": {"doubts": ["The search met a form of the surface 0.18 eV below the one that it began from, and energies count from the lower. A state that doesn't share that form may be too high by about as much.", "At the path's start Al133–C134 parted already. No saddle was located for that, and one may lie higher.", "The single point of the surface before the step has a force of 0.10 eV/Å, where the run that made its structure had 0.03.", "The single point of the saddle has a force of 0.14 eV/Å, where the run that made its structure had 0.03."]}}, {"sort": "scission of one of its C–H bonds", "equation": "AlMe₂(OiPr) → C₅H₁₂AlO* + H*, by C–H scission", "reacting_bonds": {"where_the_path's_search_began": "at a C bonded to one C and three H, with the molecule's H brought to an OH bonded to two Ru, and its C to an O atom bonded to three Ru", "bonds_to_form": ["H151–O130", "C144–O119"], "bonds_to_break": ["C144–H151"]}, "outcome": "Two saddles were found on the path.", "doubts": ["Some of these results are doubtful; see the notes after them."], "reference": "Its energies count from another form of the surface, 0.18 eV below the prepared one in r²SCAN+rVV10.", "values": [{"quantity": "barrier, from the bound molecule to the highest saddle", "eV": {"r²SCAN+rVV10": 1.91, "optB88-vdW": 2.01, "rev-vdW-DF2": 2.0, "RPBE": 2.41}, "agreement": "The slab's 3 methods with dispersion span 0.10 eV, or 5% of r²SCAN+rVV10's value."}, {"quantity": "energy of the highest saddle, from the reactants apart", "eV": {"r²SCAN+rVV10": -1.07, "optB88-vdW": -0.89, "rev-vdW-DF2": -0.7, "RPBE": 1.73}, "agreement": "The slab's 3 methods with dispersion agree on the sign, and span 0.37 eV, or 35% of r²SCAN+rVV10's value. RPBE, without dispersion, has the opposite sign to r²SCAN+rVV10."}, {"quantity": "reaction energy with all the products on the surface, from the reactants apart", "eV": {"optB88-vdW": -2.38, "rev-vdW-DF2": -2.2, "RPBE": 0.3}}], "notes": ["In optB88-vdW the atoms' moments differ much from r²SCAN+rVV10's in the surface before the step, the path's start, saddle 1, saddle 2 and the path's end.", "In rev-vdW-DF2 the atoms' moments differ much from r²SCAN+rVV10's in the surface before the step, the path's start, saddle 1, saddle 2 and the path's end.", "In RPBE the atoms' moments differ much from r²SCAN+rVV10's in the surface before the step, the path's start, saddle 1, saddle 2 and the path's end."], "states": [{"state": "saddle 2", "is": "a saddle", "energy_eV": -1.07, "lengths_Å": {"H151–O130": 0.97, "C144–O119": 2.08, "C144–H151": 2.92}, "angles_deg": {"C144–H151–O130": 102, "H151–C144–O119": 70}, "imaginary_wavenumber_per_cm": 522, "bonded_neighbours_Å": {"O119": "Ru109 2.00, Ru94 2.03, Ru88 2.06", "O130": "H151 0.97, H131 1.04, Ru118 2.21", "C144": "H152 1.08, H150 1.09, C143 1.50", "H151": "O130 0.97"}, "bader_charges_e": {"O119": -0.93, "O130": -1.21, "C144": 0.04, "H151": 0.61, "sum over the atoms from the gas": 1.49}, "moments_muB": {"cell": -2.67, "O119": -0.05, "O130": 0.0, "C144": 0.35, "H151": 0.0}, "work_function_eV": 4.72, "dipole_e_Å": 0.48, "other_bonds_since_the_reactants": "Ru76–C134, O123–Al133 and Al133–H136 formed"}, {"state": "the path's end", "is": "a minimum", "lengths_Å": {"H151–O130": 0.96, "C144–O119": 1.45, "C144–H151": 2.8}, "bonded_neighbours_Å": {"O119": "C144 1.45, Ru88 2.14, Ru109 2.14", "O130": "H151 0.96, H131 1.01, Ru118 2.20", "C144": "H150 1.09, H152 1.10, O119 1.45, C143 1.52", "H151": "O130 0.96"}, "bader_charges_e": {"O119": -1.06, "O130": -1.21, "C144": 0.49, "H151": 0.61, "sum over the atoms from the gas": 1.83}, "moments_muB": {"cell": -2.48, "O119": 0.0, "O130": 0.0, "C144": 0.0, "H151": 0.0}, "work_function_eV": 4.71, "dipole_e_Å": 0.49, "other_bonds_since_the_reactants": "Ru76–C134 and O123–Al133 formed, and Ru94–O119 parted"}], "notes_on_the_results": {"doubts": ["The search met a form of the surface 0.18 eV below the one that it began from, and energies count from the lower. A state that doesn't share that form may be too high by about as much.", "By the path's start, Ru76–C134 and O123–Al133 formed, and Al133–C134 parted too. The energies include that.", "The single point of the surface before the step has a force of 0.10 eV/Å, where the run that made its structure had 0.03."]}}], "other_sorts_that_were_searched": [{"sort": "exchange of its Me with the face's O–H", "equation": "O–H* + AlMe₂(OiPr) → O–AlMe(OiPr)* + CH₄", "outcome": "The potential ranked it behind those above, so DFT didn't follow it."}, {"sort": "scission of its Al–OiPr bond", "equation": "AlMe₂(OiPr) → AlMe₂* + OiPr*", "outcome": "The potential ranked it behind those above, so DFT didn't follow it."}, {"sort": "exchange of its OiPr with the face's O–H", "equation": "O–H* + AlMe₂(OiPr) → O–AlMe₂* + iPrOH", "outcome": "The potential ranked it behind those above, so DFT didn't follow it."}], "rates": {"about": "Rates are by transition-state theory, from each named method's energies on r²SCAN+rVV10's structures, with a value for each temperature. The spread is the range of the methods' logarithms. rev-vdW-DF2 and optB88-vdW are close kin, so their agreement shows little. Gases are ideal, with their translation, rigid rotation, symmetry number and spin. Calculated vibrations are r²SCAN+rVV10's harmonic ones, of the whole molecule and of the surface's light atoms that it engages. A small imaginary one counts as real, and any under 50 cm⁻¹ is raised to that. Estimated vibrations come from a rule of ours, which turns a gas's rigid motions into soft vibrations and is fitted to calculated ones, so their prefactors are only typical ones. On 919 calculated states, most of them outside that fit, it misses the free energy's thermal part by 12% on average (about 13-fold in a rate at 280 °C), and by far more with bulky ligands, so it's shifted to match a like calculated state where there is one. Every site is taken to cover 0.2 nm², to match the calculated one, to ignore its neighbours and to trap each molecule that strikes it while it's empty. Desorption follows from that by detailed balance. “At once” marks a constant over kT/h, about 10¹³ s⁻¹, where this theory fails and no spread is given. A reaction's rate is how fast an unreacted site is converted for good, if that were its only reaction. A product can fall back until its by-product leaves, or until a further step uses it up, which is assumed to take a second. Only the time that a site spends unreacted is counted, so a rate can exceed that step's. The rate includes the wait for a molecule, so it can't exceed the collisions, and methods that all reach that limit may still differ on the barrier. Tunnelling, other conformers and a weakly bound molecule's free gliding are left out, so the spread isn't the whole error. These are single steps on an ideal face, and not rates of growth.", "celsius": [150, 250, 350, 450], "gas_pressure_Pa": 10, "log10_collisions_with_a_site_per_second": [4.4, 4.3, 4.3, 4.3], "the_whole_molecule": {"vibrations": "calculated", "entropy_of_adsorption_J_per_mol_K_at_250_C_and_1_bar": -247, "desorption": {"log10_prefactor_per_second_at_250_C": 21.0, "arrhenius_activation_energy_eV_at_250_C": {"r²SCAN+rVV10": 2.87, "rev-vdW-DF2": 2.59, "optB88-vdW": 2.78}, "log10_rate_constant_per_second": {"r²SCAN+rVV10": [-13.2, -6.6, -2.2, 1.0], "rev-vdW-DF2": [-9.8, -3.9, 0.1, 3.0], "optB88-vdW": [-12.2, -5.8, -1.5, 1.6], "spread": [3.4, 2.7, 2.3, 2.0]}}, "log10_share_of_sites_taken_if_it_did_not_react": {"r²SCAN+rVV10": [0.0, 0.0, 0.0, 0.0], "rev-vdW-DF2": [0.0, 0.0, 0.0, 0.0], "optB88-vdW": [0.0, 0.0, 0.0, 0.0], "spread": [0.0, 0.0, 0.0, 0.0]}}, "reactions": [{"equation": "AlMe₂(OiPr) → AlMe(OiPr)* + Me*", "note": "By r²SCAN+rVV10 at 250 °C its product mostly falls back, so its rate rests on the assumed further step, and would be higher if that is quicker.", "vibrations": "calculated", "over_its_transition_state_from_the_bound_molecule": {"log10_prefactor_per_second_at_250_C": 13.0, "arrhenius_activation_energy_eV_at_250_C": {"r²SCAN+rVV10": 0.14, "rev-vdW-DF2": 0.11, "optB88-vdW": 0.09}, "log10_rate_constant_per_second": {"r²SCAN+rVV10": [11.3, 11.6, 11.9, 12.0], "rev-vdW-DF2": [11.7, 11.9, 12.1, 12.2], "optB88-vdW": [11.9, 12.1, 12.2, 12.3], "spread": [0.6, 0.5, 0.3, 0.3]}}, "log10_reverse_rate_constant_per_second": {"r²SCAN+rVV10": [6.6, 7.8, 8.6, 9.2], "rev-vdW-DF2": [6.7, 7.9, 8.7, 9.3], "optB88-vdW": [6.6, 7.8, 8.6, 9.2], "spread": [0.1, 0.1, 0.1, 0.1]}, "log10_rate_of_first_reaching_its_product_per_site_per_second": {"r²SCAN+rVV10": [4.4, 4.3, 4.3, 4.3], "rev-vdW-DF2": [4.4, 4.3, 4.3, 4.3], "optB88-vdW": [4.4, 4.3, 4.3, 4.3], "spread": [0.0, 0.0, 0.0, 0.0]}, "log10_rate_per_site_per_second_if_it_were_the_only_reaction": {"r²SCAN+rVV10": [4.2, 3.7, 2.8], "rev-vdW-DF2": [4.3, 3.8, 3.3, 2.9], "optB88-vdW": [4.3, 4.0, 3.6, 3.1]}}, {"equation": "AlMe₂(OiPr) → C₅H₁₂AlO* + H*, by C–H scission", "note": "By r²SCAN+rVV10 at 350 °C its product mostly falls back, so its rate rests on the assumed further step, and would be higher if that is quicker.", "vibrations": "calculated and estimated", "over_its_transition_state_from_the_bound_molecule": {"log10_prefactor_per_second_at_250_C": 13.0, "log10_rate_constant_per_second": {"r²SCAN+rVV10": [-0.4], "rev-vdW-DF2": [-11.0, -6.4, -3.3, -1.0], "optB88-vdW": [-11.1, -6.5, -3.4, -1.1]}}, "log10_rate_per_site_per_second_if_it_were_the_only_reaction": {"rev-vdW-DF2": [-11.0, -6.4, -4.0, -3.4], "optB88-vdW": [-11.1, -6.5, -4.2, -3.5]}}]}, "notes_on_the_results": {"doubts": ["This is one patch of 1.6 nm², whose sites differ from each other and from other patches', and it has many forms of much the same energy. Its thickness and oxygen content were set, and not calculated. In r²SCAN+rVV10 some of its Ru have weak moments, which weren't checked against a measurement.", "With the bound molecule taken off, the surface relaxed to a form 0.18 eV below the prepared one, and its binding counts from that.", "The bound molecule has a bond far longer than in the gas (Al–C, by 23%), so it's only loosely called whole.", "The search for poses also met a reacted state (AlMe₂(OiPr) → AlC₄H₁₀O* + CH₃*) at about -3.7 eV in r²SCAN+rVV10, below the bound molecule and every product on the surface that is given. No path to it is given, so the molecule may be held more firmly than these values and rates suggest."]}, "run_times": ["placing of the adsorbate's starts, by geometry alone: 5 s on 4 vCPUs (Intel Xeon).", "relaxations with a learned potential, and not DFT, 2 runs (152 atoms): 2 to 50 s each on one shared H100.", "anneals by molecular dynamics, and relaxations with a learned potential, and not DFT, 4 runs (152 atoms): 20 to 50 s each on one shared H100.", "search for poses with the learned potential PET-MAD-S 1.6.0 and D3 (152 atoms): 1,609 s on 16 vCPUs (AMD EPYC).", "search for poses with the learned potential PET-OMat-S 1.0.0 and D3 (152 atoms): 1,428 s on 16 vCPUs (AMD EPYC).", "a run of the DFT code that needed more memory, 46 runs (132 to 152 atoms): 941 to 5,937 s each on 16 vCPUs (AMD EPYC, Intel Xeon).", "r²SCAN+rVV10 relaxation, with the learned potential PET-MAD choosing the steps, 8 runs (132 to 152 atoms): 566 to 4,206 s each on 32 vCPUs (AMD EPYC, Intel Xeon).", "r²SCAN+rVV10 single point, with a search for lower electronic states, 21 runs (132 to 152 atoms): 1,012 to 5,782 s each on 16 vCPUs (AMD EPYC, Intel Xeon).", "r²SCAN+rVV10 relaxation of a molecule in the DFT code, with the learned potential PET-MAD choosing the steps (20 atoms): 69 s on 8 vCPUs (Intel Xeon).", "r²SCAN+rVV10 single point of a molecule in the DFT code, with a search for lower electronic states (20 atoms): 40 s on 8 vCPUs (AMD EPYC).", "r²SCAN+rVV10 relaxation, with the learned potential PET-MAD choosing the steps, 7 runs (132 to 152 atoms): 98 to 143 s each on one H100.", "search for the step's paths with the learned potential PET-MAD and D3(BJ), 5 runs (152 atoms): 4,186 to 7,608 s each on 32 vCPUs (Intel Xeon).", "r²SCAN+rVV10 search for saddles and their ends in the DFT code, with the learned potential PET-MAD choosing the steps, 5 runs (152 atoms): 5,437 to 52,530 s each on 32 vCPUs (AMD EPYC, Intel Xeon).", "rev-vdW-DF2 single point of a molecule in the DFT code, with a search for lower electronic states (20 atoms): 150 s on 8 vCPUs (Intel Xeon).", "optB88-vdW single point of a molecule in the DFT code, with a search for lower electronic states (20 atoms): 40 s on 8 vCPUs (AMD EPYC).", "RPBE single point of a molecule in the DFT code, with a search for lower electronic states (20 atoms): 20 s on 8 vCPUs (Intel Xeon).", "rev-vdW-DF2 single point, with a search for lower electronic states, 5 runs (132 to 152 atoms): 700 to 1,583 s each on 16 vCPUs (AMD EPYC, Intel Xeon).", "optB88-vdW single point, with a search for lower electronic states, 5 runs (132 to 152 atoms): 548 to 1,373 s each on 16 vCPUs (AMD EPYC).", "RPBE single point, with a search for lower electronic states, 5 runs (132 to 152 atoms): 581 to 1,178 s each on 16 vCPUs (AMD EPYC, Intel Xeon).", "rev-vdW-DF2 single points on 3 structures in the DFT code, with a search for lower electronic states, 2 runs (152 atoms): 2,080 to 2,350 s each on 16 vCPUs (AMD EPYC).", "optB88-vdW single points on 3 structures in the DFT code, with a search for lower electronic states, 2 runs (152 atoms): 1,876 to 2,900 s each on 16 vCPUs (AMD EPYC, Intel Xeon).", "RPBE single points on 3 structures in the DFT code, with a search for lower electronic states, 2 runs (152 atoms): 1,848 to 1,965 s each on 16 vCPUs (AMD EPYC).", "rev-vdW-DF2 single points on 4 structures in the DFT code, with a search for lower electronic states (152 atoms): 3,213 s on 16 vCPUs (AMD EPYC).", "optB88-vdW single points on 4 structures in the DFT code, with a search for lower electronic states (152 atoms): 3,322 s on 16 vCPUs (AMD EPYC).", "RPBE single points on 4 structures in the DFT code, with a search for lower electronic states (152 atoms): 2,903 s on 16 vCPUs (AMD EPYC).", "r²SCAN+rVV10 force constants by finite differences in the DFT code, 27 runs (132 to 152 atoms): 1,257 to 4,332 s each on 32 vCPUs (AMD EPYC, Intel Xeon).", "r²SCAN+rVV10 force constants by finite differences in the DFT code (20 atoms): 1,429 s on 8 vCPUs (Intel Xeon)."]}